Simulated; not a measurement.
{"formula": "Sn3GeTe4", "space_group": "R3m", "property": "core-level binding energy in X-ray photoemission", "of": {"line": "Te 3d5/2"}, "method": {"name": "HSE06 without the valence electrons' spin–orbit coupling, with a core electron taken out of one atom in a supercell of 32 atoms, and the valence electrons relaxed (ΔSCF)", "program": "dft", "known_error": "In our tests without moments, this calculation in HSE06 put 15 measured lines of elements past Ti too low by 0.4 to 2.8 eV, so only differences between one element's crystals should be set against measurements."}, "notes": ["The hole leaves the supercell charged. The DFT code adds 0.05 eV for its periodic images, with the electrons' permittivity of 37.4 to 40.4 that it gives in r²SCAN.", "Counted from the valence band's top, an energy tells as much of that top as of the atom's charge, and a spectrum that is counted from the Fermi level would lie higher.", "If the valence band's top is mainly of the p states of Te, spin–orbit coupling would raise it, and the energy with it, by tenths of an eV.", "The sites of Te are numbered as the structure lists them, and a value without a site is the mean over its atoms.", "The energies are the calculation's own, with no measured line to set their scale. In the supercell, the DFT code's search for a lower state of the electrons was off. Satellites, vibrations and surfaces are left out.", "The remaining notes are on the crystal's structure and ground state.", "The ground state's two gaps alone don't show whether spin–orbit coupling has inverted the bands.", "With spin–orbit coupling a gap in r²SCAN+rVV10 is usually too narrow, unless the bands are inverted, so it needn't be nearer the real one than the gap without."], "caution": "The crystal's structure or ground state is in some doubt; see the notes after the results.", "values": {"binding_energy_from_the_valence_band_top_eV": 569.76, "binding_energy_from_the_valence_band_top_by_site_eV": {"Te1": 569.79, "Te2": 569.76}, "counted_from": "the valence band's top"}, "structure": {"cell": {"a": 8.819, "c": 11.111}, "sites": [["Sn", "9b", 0.1669, 0.8331, 0], ["Ge", "3a", 0, 0, 0.6442], ["Te", "3a", 0, 0, 0.1822], ["Te", "9b", 0.1613, 0.8387, 0.518]], "relaxed_in": "r²SCAN+rVV10", "starting_structure": "an ordered model of a disordered alloy, made by putting other elements into a structure from the Materials Project or the Crystallography Open Database and relaxing it with the learned potential PET-OMat"}, "ground_state": {"method": "r²SCAN+rVV10", "program": "dft", "energy_above_hull_meV_per_atom": 19, "magnetic_order": "none"}, "notes_on_the_results": {"notes": ["The same calculation in plain r²SCAN gives a mean of 572.57 eV. Part of that difference is the core's own, and alike in all of the element's crystals.", "The remaining notes are on the crystal's structure and ground state.", "In r²SCAN+rVV10, a gap as narrow as this crystal's is often half the real one, or less."]}, "run_times": {"this_property": ["HSE06 single point (8 atoms, 32 k-points): 25 s on 16 vCPUs (AMD EPYC).", "r²SCAN DFPT permittivity and Born charges with their ground state (8 atoms, 128 k-points, 2,662-point k-mesh for the density and further k-points of its own for the field's response): 4.1 min on 16 vCPUs (AMD EPYC).", "pydefect, image-charge correction: 1 s on 4 vCPUs (AMD EPYC).", "HSE06 ΔSCF core-level binding energy from a ground state and a spin-polarised core-hole run, 2 runs (32 atoms, 2×2×2 k-mesh): 8.2 to 24 min each on 32 vCPUs (AMD EPYC).", "r²SCAN+rVV10 single point (8 atoms, 32 k-points): 8 s on 4 vCPUs (AMD EPYC).", "r²SCAN single point (8 atoms, 32 k-points): 8 s on 4 vCPUs (AMD EPYC).", "r²SCAN ΔSCF core-level binding energy from a ground state and a spin-polarised core-hole run, 2 runs (32 atoms, 2×2×2 k-mesh): 40 to 58 s each on 16 vCPUs (AMD EPYC).", "Together these used 19 vCPU-hours."]}}